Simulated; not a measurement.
{"formula": "CdSnGe2Cl8", "space_group": "P-1", "property": "effective masses", "method": {"name": "r²SCAN+rVV10 without spin–orbit coupling or phonons, as the bare bands' conductivity masses, averaged over each edge's carriers at 300 K", "program": "The DFT code and BoltzTraP2 26.3.1", "known_error": "In our tests against HSE06 with spin–orbit coupling, r²SCAN's mean masses were 8% off for the electrons of 12 semiconductors and 13% off for the holes of nine, which were mostly too light."}, "notes": ["A carrier's mass is the harmonic mean over directions.", "The distance to the next band is the least at one k-point, among the states within 0.1 eV of the edge.", "Coordinates of k are in the reciprocal axes of the conventional cell.", "The remaining notes are on the crystal's structure and ground state.", "The gap of a halide in r²SCAN+rVV10 is typically 25 to 35% too narrow, by our tests."], "structure": {"cell": {"a": 5.949, "b": 6.623, "c": 8.272, "alpha": 89.14, "beta": 90.09, "gamma": 88.39}, "sites": [["Cd", "1a", 0, 0, 0], ["Sn", "1b", 0, 0, 0.5], ["Ge", "2i", 0.4833, 0.4566, 0.7594], ["Cl", "2i", 0.2121, 0.8186, 0.7721], ["Cl", "2i", 0.2444, 0.3327, 0.9633], ["Cl", "2i", 0.2815, 0.8765, 0.2371], ["Cl", "2i", 0.2597, 0.3486, 0.5403]], "relaxed_in": "r²SCAN+rVV10", "starting_structure": "a calculated one from the Alexandria database"}, "values": {"electron_mass_mₑ": 0.73, "electron_masses_by_direction_mₑ": {"at 9° from [1−10]": 0.39, "at 14° from [111]": 1.1, "at 9° from [11−1]": 1.6}, "electron_density_of_states_mass_mₑ": 1.3, "effective_density_of_conduction_states_at_300_K_per_cm3": 3.8e+19, "conduction_bottom_at": "near k = (0.28, −0.23, 0.4)", "distance_to_the_next_conduction_band_eV": 0.63, "hole_mass_mₑ": 1.9, "hole_masses_by_direction_mₑ": {"at 9° from [011]": 1.5, "at 19° from [01−1]": 1.7, "at 12° from a": 2.9}, "hole_density_of_states_mass_mₑ": 1.9, "effective_density_of_valence_states_at_300_K_per_cm3": 6.7e+19, "valence_top_at": "zone-boundary point k = (0, 0, 0.5)", "distance_to_the_next_valence_band_eV": 0.63}, "ground_state": {"method": "r²SCAN+rVV10", "program": "dft", "energy_above_hull_meV_per_atom": 57, "magnetic_order": "none"}, "run_times": {"this_property": ["r²SCAN+rVV10 single point with band energies, 5 runs (12 atoms, 32 k-points): from 7 s (bands at 256 k-points) to 25 s (bands at 320 k-points) on 16 vCPUs, summing to 66 s.", "r²SCAN+rVV10 single point with band energies (12 atoms, 32 k-points, bands at 1 k-point): 15 s on 4 vCPUs (Intel Xeon).", "BoltzTraP2, band interpolation and Boltzmann transport (12 atoms, 3 bands, 590 irreducible k-points): 10 s on 4 vCPUs (AMD EPYC).", "Together these used 19 vCPU-minutes."]}}